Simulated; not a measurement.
{"formula": "Na2PtSe2", "space_group": "Cmc2_1", "property": "point defect", "of": {"defect": "Fe on Pt's site"}, "method": {"name": "HSE06 supercell at one k-point, with the atoms held where r²SCAN left them after a search in PBEsol, and corrected for its size", "program": "VASP 6.6.1, with our DFT code for the band gap and the permittivities, our DFT code for the step to the valence-band top, and pydefect 0.10.1 for the correction", "known_error": "Twelve levels of V to Ni in five semiconductors, none an oxide or halide, lay 0.2 eV too near the valence band on average and up to 0.75. Any check of this hybrid's levels against measurement, here or in the notes, used r²SCAN's step from the supercell's highest filled level to the valence-band top. None was repeated with the hybrid's own step, which is used here. That step is calculated in our DFT code, and is taken to be the same in VASP."}, "notes": ["Charges from +2 to −2 were calculated, in a supercell of 50 atoms whose images lie 10.7 Å apart. There, at one mean-value k-point, away from Γ, VASP relaxed 25 defect structures with PBEsol, and then, with r²SCAN, the best at each charge that the defect held. A relaxation stops, often at its first step in the second functional, once it is predicted to gain under 4 meV more in the first or 8 meV in the second, and that gain is counted. One that runs out of steps may have up to 50 meV left. The size correction (after Kumagai and Oba) uses a static permittivity of 7.9 to 16.2 by axis.", "Where Fe has a partly filled d or f shell, its levels are less sure, since its structures and spins come from semilocal functionals, and a hybrid too can misplace such a shell.", "An electron that might trap itself beside it wasn't sought. Only the nearest neighbours are listed, so longer bonds may be left out.", "The remaining notes are on the crystal's structure and ground state.", "The gap in r²SCAN is typically 20 to 30% too narrow, by our tests."], "structure": {"cell": {"a": 3.709, "b": 10.748, "c": 11.309}, "sites": [["Na", "4a", 0, 0.0618, 0], ["Na", "4a", 0, 0.3253, 0.2287], ["Pt", "4a", 0, 0.3632, 0.882], ["Se", "4a", 0, 0.0511, 0.2611], ["Se", "4a", 0, 0.2225, 0.503]], "relaxed_in": "r²SCAN", "starting_structure": "a calculated one from the Materials Project"}, "values": {"host_band_gap_eV": 1.83, "stable_charges": [1, 0], "transition_levels": [{"charges": "+1/0", "above_valence_band_eV": 0.15, "below_conduction_band_eV": 1.67}]}, "ground_state": {"method": "r²SCAN", "program": "our DFT code", "energy_above_hull_meV_per_atom": 0, "magnetic_order": "none"}, "notes_on_the_results": {"notes": ["VASP then ran HSE06 on four of the defect's structures and on the perfect cell, with the atoms held. Those are the states that were stable in r²SCAN or might become so, with any other spin that lay lowest in PBEsol but that neither of the two could hold, and the hybrid hasn't tested any other charge. The valence-band top is the perfect cell's highest level, moved by HSE06's own step from its k-point to the true top, and the gap of 1.8 eV is HSE06's by our DFT code. These values leave out spin–orbit coupling, which narrows the ground state's gap by 0.02 eV. The step from the perfect cell's highest filled level to the valence-band top is 0.20 eV, by two HSE06 runs in our DFT code on r²SCAN's structures: the perfect supercell at its one k-point, and the crystal's own cell on a k-mesh. Having only one k-point shifts that level, usually downwards through the exact exchange, and counting the step from it cancels that error.", "As the Fermi level rises through the gap, the defect's charge goes from +1 to 0. (+1/0) lies 0.15 eV above the valence-band top and 1.67 eV below the conduction-band bottom. No negative state was found to be stable in the gap.", "Counting from the valence-band top, the study from r²SCAN's energies, in the same gap, has (+1/0) at 0.49 eV.", "At a charge of 0, with four unpaired electrons and 93% of the atoms' spin on one Fe, it has 4 Se at 2.50 Å, where Pt had 4 Se at 2.48 Å. At a charge of +1, with three unpaired electrons and 92% of the atoms' spin on one Fe, it has 4 Se at 2.40 Å, where Pt had 4 Se at 2.48 Å.", "In HSE06 some of the charge is in a band at a charge of +2 and −2, so those are left out.", "The remaining notes are on the crystal's structure and ground state.", "An estimate puts this formula's other structure higher. It rests on a stored DFT result in our DFT code's r²SCAN+rVV10, shifted by a fit to the scale of our DFT code's r²SCAN. Only the shift depends on a structure that a learned potential relaxed."]}, "run_times": {"this_property": ["Our DFT code, r²SCAN single point (10 atoms, 48 k-points): 9 s on 4 vCPUs (AMD EPYC).", "Our DFT code, HSE06 single point with band energies (10 atoms, 96 k-points, bands at 4 k-points): 2.0 min on 16 vCPUs (AMD EPYC).", "Our DFT code, r²SCAN single point with band energies (10 atoms, 96 k-points, bands at 4 k-points): 14 s on 4 vCPUs (AMD EPYC).", "Our DFT code, r²SCAN DFPT Γ-point phonons, permittivity and Born charges with their ground state (10 atoms, 80 k-points, further k-points of its own for the field's response): 51 s on 16 vCPUs (AMD EPYC).", "pydefect, finite-size charge corrections, 28 runs: 2 to 3 s each on 4 vCPUs (Intel Xeon), summing to 58 s.", "Our DFT code, HSE06 single point of the perfect supercell for the step to the valence-band top (50 atoms, 1 k-point): 40 s on 16 vCPUs (Intel Xeon).", "Our DFT code, HSE06 single point with band edges for the step to the valence-band top (10 atoms, 105 k-points): 65 s on 16 vCPUs (Intel Xeon).", "Its runs, timed or not, include those on the perfect crystal, and the semilocal search for the defect's structures."]}}